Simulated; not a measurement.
{"formula": "SrPtAg", "space_group": "P2_1/c", "property": "electric field gradients and quadrupole couplings", "method": {"name": "r²SCAN", "program": "dft", "known_error": "These runs use's own PAW data, which differ from the ground state's."}, "notes": ["The gradients are for atoms at rest. Vzz is the tensor's principal value of largest size. A coupling is the size of eQVzz/h, for the isotope's tabulated quadrupole moment Q (Stone, IAEA, INDC(NDS)-0833, 2021).", "Spin–orbit coupling is left out, which can move the gradients at and beside Pt. In our tests it moved some heavy elements' by next to nothing, and Bi's in Bi₂Se₃ by over half.", "We haven't compared a gradient at Pt with measurement, so the known error doesn't cover it."], "caution": "Some of these results are doubtful; see the notes after them.", "values": {"sites": {"Sr": {"Vzz_1e21_V_per_m2": -4.75, "asymmetry": 0.57, "isotope": "87Sr", "quadrupole_coupling_size_MHz": 35.0, "highest_NQR_line_MHz": 5.68}, "Pt": {"Vzz_1e21_V_per_m2": -24.6, "asymmetry": 0.58, "Vzz_axis": "at 13° to its shortest bond (to Pt)"}, "Ag": {"Vzz_1e21_V_per_m2": 10.8, "asymmetry": 0.63}}}, "structure": {"cell": {"a": 6.638, "b": 5.711, "c": 8.031, "beta": 111.43}, "sites": [["Sr", "4e", 0.1884, 0.1101, 0.3765], ["Pt", "4e", 0.1801, 0.616, 0.5311], ["Ag", "4e", 0.4204, 0.5968, 0.3062]], "relaxed_in": "r²SCAN", "starting_structure": "a calculated one from the Alexandria database"}, "ground_state": {"method": "r²SCAN", "program": "dft", "energy_above_hull_meV_per_atom": 62, "magnetic_order": "none"}, "notes_on_the_results": {"notes": ["By Löwdin's projections in the DFT code, Pt's d orbitals hold 9.20 electrons, and dxy + dx²−y² − (dxz + dyz)/2 − dz² is +0.10, with z along the axis of Vzz. These counts move charge from anions to cations, so they compare only between sites with like neighbours, and to about 0.03 electron. A positive imbalance makes Vzz more positive, but uneven p orbitals, which aren't counted, often outweigh it.", "The gradient at Pt is what is left of large parts that cancel.", "At Sr and Ag, a coarser mesh of k-points may change the gradient by up to a quarter, or by 0.04 × 10²¹ V/m² where it is small."]}, "run_times": {"this_property": ["r²SCAN single point with electric field gradients (12 atoms, 672 k-points): 60 s on 16 vCPUs (Intel Xeon).", "r²SCAN single point with electric field gradients on a coarser k-mesh as a check (12 atoms, 336 k-points): 39 s on 4 vCPUs (Intel Xeon).", "r²SCAN single point (12 atoms, 336 k-points): 25 s on 16 vCPUs (Intel Xeon).", "Together these used 25 vCPU-minutes."]}}